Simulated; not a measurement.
{"formula": "Mo9Se11", "space_group": "Cmcm", "property": "orbital make-up of the electronic states", "method": {"name": "r²SCAN, with Löwdin's projections of the states", "program": "our DFT code", "known_error": "In our tests on 61 crystals, our DFT code and VASP agreed within 0.05 eV on a centre and 1 point on a share nine times in ten, but another choice of orbitals often changes a share by 10 to 60% of itself, and typically moves a centre by 0.1 eV, or by 0.3 for an early metal's d and 0.7 for a metal's p."}, "notes": ["Our DFT code projects the states on free atoms' orbitals, made orthogonal by Löwdin's method, and our own script averages over energy, so counts and shares are approximate.", "A shell's centre is the mean energy of the middle 80% of its filled states, over all its element's atoms, and its marks are the means around their 10% and 90% points. Its count includes its share of the bonds, so a formally empty shell has one too.", "Energies are from the Fermi level, and states are counted down to −17 eV. A shell may have gaps between its marks, so its centre is a mean and needn't be a level. Weight in a distant band can pull a mark far out, and the centre too.", "Densities of states are of both spins, and are converged to about 5%, except beside narrow peaks and in dips. Those at the Fermi level are averaged over about 0.1 eV, so beside a steep edge they take in its tail.", "The rest of the states lies in shells that aren't named, such as most elements' outer s, or in no orbital, as between the atoms. Most metals' empty p shells aren't projected on, so their neighbours' counts and shares take in part of that weight.", "These states are calculated without spin–orbit coupling, which would split Se 4p.", "The remaining notes are on the crystal's structure and ground state.", "A real form can lie above another if it is made at high pressure or temperature. DFT can also misrank two forms, as r²SCAN puts rutile above anatase, and hcp Co above bcc."], "caution": "The crystal's structure or ground state is in some doubt; see the notes after the results.", "values": {"filled_shells": {"Mo 4d": {"electrons_per_atom": 5.1, "centre_eV": -2.35, "lower_mark_eV": -5.8, "upper_mark_eV": -0.5}, "Se 4p": {"electrons_per_atom": 4.3, "centre_eV": -3.05, "lower_mark_eV": -5.1, "upper_mark_eV": -0.9}}, "states_at_the_fermi_level_per_eV_per_atom": 0.55, "mean_states_per_eV_per_atom_in_ranges_from_the_fermi_level": {"−1.5 to 0 eV": 0.95, "−0.3 to 0 eV": 0.66, "0 to 0.3 eV": 0.46, "0 to 1.5 eV": 0.22}, "shares_at_the_fermi_level_percent": {"Mo 4d": 65, "Se 4p": 32, "the rest": 3}, "states_at_the_fermi_level_per_eV_per_atom_of_its_element": {"Mo 4d": 0.79, "Se 4p": 0.32}}, "structure": {"cell": {"a": 12.064, "b": 13.185, "c": 11.221}, "sites": [["Mo", "4c", 0, 0.1462, 0.25], ["Mo", "8f", 0, 0.3202, 0.13], ["Mo", "8g", 0.1881, 0.3788, 0.25], ["Mo", "16h", 0.1898, 0.2071, 0.1302], ["Se", "4c", 0, 0.4879, 0.25], ["Se", "8f", 0, 0.1495, 0.019], ["Se", "8g", 0.1442, 0.763, 0.25], ["Se", "8g", 0.1779, 0.0395, 0.25], ["Se", "16h", 0.1735, 0.3803, 0.0195]], "relaxed_in": "r²SCAN", "starting_structure": "a calculated one from the Materials Project"}, "ground_state": {"method": "r²SCAN", "program": "our DFT code", "energy_above_hull_meV_per_atom": 60, "magnetic_order": "antiferromagnetic", "kind_of_order_is_decided_in_this_method": false}, "notes_on_the_results": {"notes": ["Within 1.5 eV of the Fermi level the density of states, per eV and atom and averaged over about 0.1 eV, is highest (1.25) at −0.85 eV. It stays above half of that from −2.93 to −0.08 eV, which reaches beyond those 1.5 eV. Within 1.5 eV of the Fermi level it is lowest (0.044) at +0.65 eV.", "The remaining notes are on the crystal's structure and ground state.", "Another structure of this formula, a measured one (COD 4327371) in space group P6_3/m, lies 8 meV per atom below the crystal.", "The magnetic order is undecided, since the lowest states are too close to rank with confidence. DFT often gives a metal weak moments that the real one lacks, so this one's may not be real."]}, "run_times": {"this_property": ["Our DFT code, r²SCAN single point with density of states (40 atoms, 4×4×4 k-mesh, 384-point k-mesh for the density of states, spin-polarised): 27 min on 16 vCPUs (AMD EPYC)."]}}